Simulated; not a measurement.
{"formula": "Cs2LiAmAt6", "space_group": "Fm-3m", "property": "orbital make-up of the electronic states", "method": {"name": "r²SCAN+rVV10, with Löwdin's projections of the states", "program": "our DFT code", "known_error": "In our tests on 61 crystals, our DFT code and VASP agreed within 0.05 eV on a centre and 1 point on a share nine times in ten, but another choice of orbitals often changes a share by 10 to 60% of itself, and typically moves a centre by 0.1 eV, or by 0.3 for an early metal's d and 0.7 for a metal's p."}, "notes": ["Our DFT code projects the states on free atoms' orbitals, made orthogonal by Löwdin's method, and our own script averages over energy, so counts and shares are approximate.", "A shell's centre is the mean energy of the middle 80% of its filled states, over all its element's atoms, and its marks are the means around their 10% and 90% points. Its count includes its share of the bonds, so a formally empty shell has one too.", "Energies are from the valence-band top, and states are counted down to −12 eV, or −17 for Cs 5p, Am 6d and At 6p. A shell may have gaps between its marks, so its centre is a mean and needn't be a level. Weight in a distant band can pull a mark far out, and the centre too.", "In reality the 5f states of Am are much changed by spin–orbit coupling and by correlation, which are left out, so their figures are only a rough guide.", "The shares of the highest filled and the lowest empty state are means over any states that are degenerate with them. Those within 0.3 eV can differ, since a flatter band nearby can outweigh that state.", "The rest of the states lies in shells that aren't named, such as most elements' outer s, or in no orbital, as between the atoms. Most metals' empty p shells aren't projected on, so their neighbours' counts and shares take in part of that weight.", "The empty d shell of Cs isn't projected on, so the other atoms' shares take in part of that weight.", "The d shell of Am is wide enough to take in part of the neighbours' states, so its weight in the filled states can be too high.", "These states are calculated without spin–orbit coupling, which would split At 6p and Cs 5p, and could mix or swap the make-up of the band edges.", "The remaining notes are on the crystal's structure and ground state.", "Nearly all the compounds of Am and At from which the hull is built are copies of like elements' compounds, so a missing competing phase is likelier than usual.", "Spin–orbit coupling, left out unless a result names it, is strong in At. In our r²SCAN tests it raised four astatides' formation energies by 0.2 eV per At atom, lowered KAtF₄'s by as much, and narrowed the astatides' gaps by up to 0.9 eV.", "A partly filled 5f shell has several states in r²SCAN, and a calculation can end in one that is up to 0.1 eV per atom above the lowest, with another gap and another ranking of the magnetic orders. In our tests, r²SCAN's volumes for metals with moments on americium ran from 4 to 15% too large. In our tests against measurement, r²SCAN bound trivalent americium too weakly, by about 0.8 eV for each Am atom, and tetravalent by 0.4. So it can make americium divalent where it really isn't.", "The ground state's moments on americium are the spins alone, without the orbital moments that spin–orbit coupling brings. In trivalent americium, the usual kind, the orbital moment cancels the spin, so americium may really have no moment.", "r²SCAN+rVV10 can choose the wrong magnetic order, or give one to a crystal that really has none."], "caution": "The crystal's structure or ground state is in some doubt; see the notes after the results.", "values": {"filled_shells": {"Cs 5p": {"electrons_per_atom": 6.0, "centre_eV": -8.19, "lower_mark_eV": -8.2, "upper_mark_eV": -8.2}, "Am 6d": {"electrons_per_atom": 2.0, "centre_eV": -3.41, "lower_mark_eV": -14.0, "upper_mark_eV": -1.3}, "Am 5f": {"electrons_per_atom": 6.4, "centre_eV": -0.95, "lower_mark_eV": -1.6, "upper_mark_eV": -0.3}, "At 6p": {"electrons_per_atom": 5.4, "centre_eV": -1.57, "lower_mark_eV": -2.8, "upper_mark_eV": -0.5}}, "shares_within_0.3_eV_of_the_valence_band_top_percent": {"At 6p": 68, "Am 5f": 30, "the rest": 1}, "shares_within_0.3_eV_of_the_conduction_band_bottom_percent": {"Am 5f": 68, "At 6p": 30, "the rest": 1}, "shares_of_the_highest_filled_state_percent": {"At 6p": 66, "Am 5f": 33, "the rest": 1}, "shares_of_the_lowest_empty_state_percent": {"Am 5f": 79, "At 6p": 19, "the rest": 2}}, "structure": {"cell": {"a": 12.276}, "sites": [["Cs", "8c", 0.25, 0.25, 0.25], ["Li", "4a", 0, 0, 0], ["Am", "4b", 0.5, 0.5, 0.5], ["At", "24e", 0.2432, 0, 0]], "relaxed_in": "r²SCAN+rVV10", "starting_structure": "a guess, made by putting other elements into another crystal's structure, with its cell estimated from like compounds, by learned potentials and a fit to DFT's volumes"}, "ground_state": {"method": "r²SCAN+rVV10", "program": "our DFT code", "energy_above_hull_meV_per_atom": 19, "magnetic_order": "antiferromagnetic", "kind_of_order_is_decided_in_this_method": false}, "notes_on_the_results": {"notes": ["The highest energy at which Cs 5p holds most of the states is −8.12 eV, and the next band begins 4.20 eV above that.", "The remaining notes are on the crystal's structure and ground state.", "Relaxing the crystal in its magnetic order failed or led to another order, so its structure is not its own minimum.", "In r²SCAN+rVV10, a gap as narrow as this crystal's is often half the real one, or less."]}, "run_times": {"this_property": ["Our DFT code, r²SCAN+rVV10 single point with density of states (40 atoms, 75 k-points, 196-point k-mesh for the density of states, spin-polarised): 21 min on 32 vCPUs (AMD EPYC)."]}}